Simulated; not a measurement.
{"series": "The residual resistivity of aluminides with Sn on sites of Al, about 25 for each 100 of all the crystal's sites", "what_changes": "the host", "about": "These values are gathered from the members' own records, and the series may have further members that aren't given here. A pair of members is compared in the methods that have both. The methods disagree on it if two put it in opposite orders, each by more than any stated margin, and it's otherwise too close to tell if one is within that margin. Signs are counted likewise. A percentage is null where the mean size is within the margin. Agreement between methods doesn't show that they're right.", "quantities": [{"quantity": "the residual resistivity, in µΩ·cm", "methods_and_checks": ["The Kubo–Greenwood formula on plane-wave DFT in VASP, with our own extrapolation from an added scattering rate η to none, in three random supercells of about 200 sites, with their atoms at rest after relaxations by a learned potential and then PBEsol. The cells' scatter leaves a value unsure by several per cent or more, in all the methods alike, so close members' order is unsure. We didn't calculate whether a crystal would hold so much disorder. We compared about 680 of our results with about 3 defects for each 100 sites, in PBEsol, with the dilute limit by another method and program, which they needn't match exactly. In hosts with ample carriers, about 530 defects with no spin gave a median of 0.99 times that limit, with four fifths between 0.78 and 1.22 times, and all between 0.3 and 2.5. Another 70 weak scatterers, whose limit is under 5 µΩ·cm, gave 0.8 to 2.3 times, and 34 that were run with spin 0.2 to 1.9. In semimetals and other hosts with few carriers, 46 gave 0.1 to 3.3 times. That leaves out the cases that we call unresolved and ten whose guests lay in another place, and no larger amount was compared. The functionals share these errors, so their spread is no bound on them. This method narrowly passed its lab check on crystals. r²SCAN (or PBEsol, for three with moments) was off by a factor of 1.32 on average, where our limit for passing is 1.35, against the measured residual resistivities of 21 crystals with 2 to 26% of vacancies or solutes. It gave 0.6 to 1.3 times the measured value, but 3.5 times for one nitride whose perfect crystal is unstable. It put in the right order all ten pairs that differ only in amount, and whose measured values differ by over 20%. None had interstitials or exchanged atoms, and none was of NiAl, TiN, Ru, Mo, Rh or Ir."], "members": [{"member": "CuAl2 (θ phase), with 24.8 for each 100 of all its sites, which is 37% of its Al sites", "r²SCAN": 10.7, "PBEsol": 10.9, "LDA": 11.1}, {"member": "NiAl (CsCl type), with 25.0 for each 100 of all its sites, which is 50% of its Al sites", "note": "In the relaxation up to 21% of a cell's atoms on sites moved by over 0.6 Å, so the lattice has partly rebuilt itself, and the name says only how it began. A cell changed its shape by 6%, which a film's surroundings might not allow.", "r²SCAN": 37.4, "PBEsol": 37.6, "LDA": 37.6}, {"member": "RuAl (CsCl type), with 25.0 for each 100 of all its sites, which is 50% of its Al sites", "note": "In r²SCAN, PBEsol and LDA a higher range of η moves the value by over 20%.", "r²SCAN": 3.8, "PBEsol": 4.8, "LDA": 4.9}], "agreement": {"margin": 2.0, "all methods": {"on_each_member's_sign": {"agree": 3, "disagree": 0}, "on_each_pair's_order": {"agree": 3, "disagree": 0}}, "PBEsol against r²SCAN": {"on_each_member's_sign": {"agree": 3, "disagree": 0}, "on_each_pair's_order": {"agree": 3, "disagree": 0}, "mean_difference": 0.467, "mean_absolute_difference_as_percent_of_the_mean_size": 2.7, "mean_absolute_difference_in_changes_between_members_as_percent_of_their_mean_size": 2.4}, "LDA against r²SCAN": {"on_each_member's_sign": {"agree": 3, "disagree": 0}, "on_each_pair's_order": {"agree": 3, "disagree": 0}, "mean_difference": 0.567, "mean_absolute_difference_as_percent_of_the_mean_size": 3.3, "mean_absolute_difference_in_changes_between_members_as_percent_of_their_mean_size": 2.7}}}]}